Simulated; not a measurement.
{"formula": "CuMnGaS4", "space_group": "P4_122", "property": "band gap and magnetic moments under pressure", "method": {"name": "r²SCAN, from cells of slightly less and more volume with the shape and atoms relaxed, at 0 K", "program": "dft", "known_error": "In our tests of r²SCAN on nine mostly stiff crystals without moments, the gap's dE/d ln V was on average 1.0 eV from the measured one and its dE/dP 7 meV per GPa, though a soft crystal's error per GPa can be many times that, and those tests say nothing of a magnet's slopes."}, "notes": ["The remaining notes are on the crystal's structure and ground state.", "r²SCAN can choose the wrong magnetic order, or give one to a crystal that really has none."], "caution": "The crystal's structure or ground state is in some doubt; see the notes after the results.", "values": {"gap_slope_with_pressure_meV_per_GPa": 21.4, "gap_slope_with_log_volume_eV": -1.97, "least_direct_gap_slope_with_log_volume_eV": -1.54, "log_moment_slope_with_log_volume": 0.98, "hydrostatic_bulk_modulus_GPa": 91.7}, "structure": {"cell": {"a": 7.012, "c": 9.856}, "sites": [["Cu", "4c", 0.2487, 0.2487, 0.375], ["Mn", "4a", 0, 0.2438, 0], ["Ga", "4b", 0.5, 0.2525, 0], ["S", "8d", 0.0108, 0.2427, 0.7611], ["S", "8d", 0.2411, 0.4818, 0.9972]], "relaxed_in": "r²SCAN", "starting_structure": "a calculated one from the Open Quantum Materials Database"}, "ground_state": {"method": "r²SCAN", "program": "dft", "energy_above_hull_meV_per_atom": 36, "band_gap_eV": 0.43, "magnetic_order": "antiferromagnetic"}, "notes_on_the_results": {"notes": ["With 2% less and more volume (steps of 0.02 in ln V), and the shape and atoms relaxed, in the same magnetic order, the pressure changes by +1.92 and −1.75 GPa, which is a bulk modulus of 91.7 GPa. Each 1% of volume changes a by 0.34% and c by 0.33%.", "The r²SCAN gap changes by +40 meV when squeezed and by −39 meV when stretched, so dE/d ln V is −1.97 eV and dE/dP is 21.4 meV per GPa.", "The least direct gap changes by +30 meV when squeezed and by −31 meV when stretched, so its dE/d ln V is −1.54 eV and its dE/dP is 16.8 meV per GPa.", "The integral of the spin density's size, which is 0.55 μB per atom, changes by −1.93% when squeezed and by +1.99% when stretched, so d ln m/d ln V is 0.98.", "The remaining notes are on the crystal's structure and ground state.", "Without a U, the gap in r²SCAN of a compound with moments on an open d shell can be several times too narrow."]}, "run_times": {"this_property": ["r²SCAN relaxation in a fixed cell, 5 runs (56 atoms, 54 k-points, spin-polarised): from 63 s (1 step) to 1.8 min (3 steps) on 16 vCPUs (AMD EPYC), summing to 6.5 min.", "r²SCAN single point with band energies, 3 runs (56 atoms, 54 k-points, bands at 43 k-points, spin-polarised): 2.4 to 2.7 min each on 16 vCPUs (AMD EPYC), summing to 7.5 min.", "Together these used 3.7 vCPU-hours."]}}